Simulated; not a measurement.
{"film": "amorphous AlN", "guest": "Y", "method": "Plane-wave PAW DFT in our DFT code, at Γ, in fixed periodic cells with one added atom of the guest. Many starts were proposed by a learned potential, and r²SCAN found every structure here, with a cutoff of 330 eV, coarse grids and a held total spin. Energies are single points at those structures, with a free spin and the program's search for lower electronic states, in r²SCAN, r²SCAN+rVV10 and PBEsol at 570 eV, and in HSE06 and DD-PBE0 at 510 eV. (The cutoffs are smooth, and the program's warnings quote their upper ends, 10% higher.) Another method may prefer another site, spin or path than r²SCAN's. DD-PBE0 is PBE0 with 1/ε∞ of exact exchange, here 0.23. A full shell with a wide gap was tested for a magnetic state only in r²SCAN. There is no spin–orbit coupling, and no thermal or zero-point term. A cell's highest filled and lowest empty Kohn–Sham levels are given where they lie at the guest, shifted for its images, which can put them outside the gap.", "cells": "The film is modelled by 6 periodic cells, with no surface, which were chosen from 12 for a low energy and a wide gap. First the learned potential PET-MAD-S 1.6 quenched them from the melt at a median rate of about 100 K/ps, with springs to keep hot anions from pairing. r²SCAN, in an earlier build of our DFT code, then aged each by keeping whichever of over 100 local disturbances lowered it, and r²SCAN+rVV10 relaxed it to zero stress. This record uses 3 of them.", "check_against_measurements": "We found no measured energy of solution or charge level to check these against. Ten ions' bonds in silica, two silicate glasses and As₂Se₃ were a mean of 3.7% from those in X-ray absorption, and mostly too long, which missed our mark of 3%. The measured ions have compensating charges nearby, which these lack, and six are in a glass of another composition.", "known_errors": "Cells scatter by a median 0.14 eV, and in 10 trials another seed's first search moved the stablest energy by a mean of 0.15 eV (each about 6% of a typical one), and at worst by 0.65 eV. In cells four times as large, 9 energies at charge +1 moved by a mean of 0.02 eV (about 1%), 16 at +2 by 0.10 eV (2%), and 10 at higher charges by 0.25 eV (5%), and at worst by 0.53 eV. About a tenth of charged sites have a potential that is centred away from the guest, and can be further off. VASP's r²SCAN, at the same structures, differed from 21 energies of solution by a mean of 0.04 eV (1.5%). A search twice as hard found a site over 0.1 eV lower for 16 of 81 charges, and ended that much higher for 3. Real films have rarer and deeper sites, and other defects, than a few small cells do, and their density may differ.", "film_alone": {"atoms_in_a_cell": {"Al": 54, "N": 54}, "density_g_per_cm3": 3.11, "r²SCAN_permittivity_at_Γ_as_a_median_of_three_cells": {"static": 9.71, "optical": 4.26}, "gap_at_Γ_eV": {"r²SCAN": 2.81, "r²SCAN+rVV10": 2.77, "PBEsol": 2.27, "HSE06": 3.54, "DD-PBE0": 4.12}}, "definitions": "An energy of solution is that of moving one atom from its own crystal (hcp Y, relaxed in each semilocal method on a dense mesh), or from the vacuum, to the lowest site found in a cell. Any electrons go to or from the middle of that method's gap. A real contact sets another Fermi level, and each eV higher adds the charge × 1 eV, so a negative energy needn't mean that the metal dissolves. A charge is the whole cell's, and needn't be the guest's oxidation state. Its images are corrected by Kumagai and Oba's scheme. Charges from 0 to +3 were tried. A learned potential relaxed over 100 starts in a cell, in its voids and its bonds, and at each charge r²SCAN relaxed the lowest few and some others. The guest replaces no atom, so a slow reaction with the film could end lower. A charge has values only if r²SCAN leaves no loose electron, hole or spin in the film in at least half of the cells, though the film's own bonds may take up or give a pair of electrons. A level under 0 or over the gap lies in a band. Two of the film's atoms count as bonded up to 0.33 Å over their covalent radii's sum, unless both are Si, Ge, B or P and they share two or more N, O or C neighbours. A bond is listed as broken or made only if their distance also changes by over 0.5 Å, and a metal's contacts with metals, Si or Ge aren't listed.", "stablest_charge_at_mid-gap": {"r²SCAN": "+1", "r²SCAN+rVV10": "+1", "PBEsol": "+1", "HSE06": "+1", "DD-PBE0": "+1"}, "its_mean_energy_of_solution_eV": {"from_its_crystal": {"r²SCAN": -0.41, "r²SCAN+rVV10": -0.66, "PBEsol": -0.88}, "from_the_free_atom": {"r²SCAN": -4.52, "r²SCAN+rVV10": -5.0, "PBEsol": -5.49, "HSE06": -4.7, "DD-PBE0": -4.7}}, "references'_moments_μB": {"the_free_atom": 1.0, "an_atom_of_its_crystal": {"r²SCAN": 0.7, "r²SCAN+rVV10": 0.6, "PBEsol": 0.0}}, "mean_charge_levels_over_the_valence_edge_eV": {"r²SCAN": {"+3/+1": 1.05}, "r²SCAN+rVV10": {"+3/+1": 1.03}, "PBEsol": {"+3/+1": 0.79}, "HSE06": {"+3/+1": 1.63}, "DD-PBE0": {"+3/+1": 1.92}}, "methods_agree_on": {"the_stablest_charge": true, "the_sign_from_its_crystal": true, "the_sign_from_the_free_atom": true}, "by_charge": {"+1": {"mean_from_its_crystal_eV": {"r²SCAN": -0.41, "r²SCAN+rVV10": -0.66, "PBEsol": -0.88}, "mean_from_the_free_atom_eV": {"r²SCAN": -4.52, "r²SCAN+rVV10": -5.0, "PBEsol": -5.49, "HSE06": -4.7, "DD-PBE0": -4.7}, "r²SCAN_lowest_sites": {"cell 1": {"charge_correction_in_that_eV": 0.13, "film's_bonds_changed": {"broken": {"Al–N": 13}, "made": {"Al–N": 11}}, "neighbours_Å": "N 2.29, N 2.33, N 2.34, N 2.35, N 2.44, Al 3.31", "guest's_Bader_charge_e": 2.01, "cell's_moment_μB": 0, "atoms_within_3.6_Å_of_the_guest_xyz": "N 1.60 -0.94 1.34; N -1.07 0.39 -2.03; N -2.10 -0.60 0.83; N 1.65 -0.75 -1.49; N 1.06 1.94 1.01; Al -1.34 -1.49 -1.99; Al 2.35 0.72 1.56; Al 2.75 -1.22 -0.11; Al -2.64 1.07 1.36; Al -1.73 2.10 -1.72; Al 1.24 2.95 -0.58; Al 0.71 -1.77 2.65; Al -0.30 -3.29 -0.06; Al 1.12 -2.32 -2.24; N -2.69 2.34 -0.02"}, "cell 2": {"from_its_crystal_eV": -0.9, "charge_correction_in_that_eV": 0.23, "film's_bonds_changed": {"broken": {"Al–N": 11}, "made": {"Al–N": 9}}, "neighbours_Å": "N 2.27, N 2.35, N 2.44, N 2.53, N 2.77, N 2.88, N 3.09, N 3.15", "cell's_moment_μB": 0}, "cell 3": {"from_its_crystal_eV": 0.01, "charge_correction_in_that_eV": 0.2, "film's_bonds_changed": {"broken": {"Al–N": 8}, "made": {"Al–N": 6}}, "neighbours_Å": "N 2.23, N 2.32, N 2.38, N 2.54, N 2.56, N 2.65", "cell's_moment_μB": 0, "atoms_within_3.6_Å_of_the_guest_xyz": "N -0.09 2.15 -0.60; N 0.94 -0.89 -1.93; N -1.84 0.70 1.35; N 0.29 -2.43 0.68; N 0.80 -0.03 2.43; N -1.99 -1.36 -1.10; Al -1.92 2.09 0.06; Al 1.49 -2.32 -0.84; Al -1.57 -2.44 0.42; Al -0.66 1.11 2.65; Al -0.67 -1.39 -2.55; Al 1.61 -1.68 1.93; Al 0.81 3.03 0.75; Al 2.44 0.77 2.11"}}}}, "charges_with_no_value": {"0": "In r²SCAN much of the spin lies in the film, away from the guest, in most or all of the cells.", "+2": "In r²SCAN much of the spin lies in the film, away from the guest, in most or all of the cells."}, "run_times": ["the guest's starting places, by geometry alone, 3 runs: 9 s each on 4 vCPUs (Intel Xeon).", "relaxations with a learned potential, and not DFT, 24 runs (109 atoms): 5 to 16 s each on one shared H100.", "relaxations at each charge, in r²SCAN at the searches' cutoff, in our DFT code, 3 runs (109 atoms): 656 to 1,319 s each on 16 vCPUs (AMD EPYC 9755, Intel Xeon 6975P-C, Intel Xeon Platinum 8259CL).", "single points in r²SCAN, then r²SCAN+rVV10, then PBEsol, with the search for lower states, in our DFT code, 9 runs (108 to 109 atoms): 38 to 452 s each on 8 vCPUs (AMD EPYC, Intel Xeon).", "single points in HSE06, then DD-PBE0, with the search for lower states, in our DFT code, 3 runs (108 atoms): 12 to 17 s each on one H200.", "relaxations at each charge, in r²SCAN at the searches' cutoff, in our DFT code, 3 runs (109 atoms): 82 to 115 s each on 4 vCPUs (AMD EPYC, AMD EPYC 9755, Intel Xeon).", "single points in HSE06, then DD-PBE0, with the search for lower states, in our DFT code, 6 runs (109 atoms): 13 to 31 s each on one H100.", "relaxations of the film with the guest taken out, in r²SCAN at the searches' cutoff, in our DFT code, 3 runs (108 atoms): 94 to 294 s each on 4 vCPUs (AMD EPYC, AMD EPYC 9755, Intel Xeon).", "single points in r²SCAN, with the search for lower states, in our DFT code, 3 runs (108 atoms): 99 to 130 s each on 8 vCPUs (AMD EPYC, Intel Xeon).", "the free atom in r²SCAN, in our DFT code (1 atoms): 145 s on 8 vCPUs (AMD EPYC).", "the free atom in r²SCAN+rVV10, in our DFT code (1 atoms): 207 s on 8 vCPUs (AMD EPYC).", "the free atom in PBEsol, in our DFT code (1 atoms): 84 s on 8 vCPUs (AMD EPYC).", "the free atom in HSE06, in our DFT code (1 atoms): 171 s on 8 vCPUs (AMD EPYC).", "the free atom in DD-PBE0, in our DFT code (1 atoms): 162 s on 8 vCPUs (Intel Xeon).", "the guest's own crystal, relaxed in r²SCAN, in our DFT code (2 atoms): 64 s on 8 vCPUs (AMD EPYC).", "the guest's own crystal, relaxed in r²SCAN+rVV10, in our DFT code (2 atoms): 63 s on 8 vCPUs (AMD EPYC).", "the guest's own crystal, relaxed in PBEsol, in our DFT code (2 atoms): 26 s on 8 vCPUs (AMD EPYC)."]}